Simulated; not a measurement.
{"formula": "Cu6InO8", "space_group": "Fm-3m", "property": "plasma frequency and Fermi velocity", "method": {"name": "r²SCAN", "program": "The DFT code and BoltzTraP2 26.3.1", "known_error": "In our tests on 28 metals, its plasma frequencies missed the measured ones by 13% in the median and were mostly too high, most of all in the magnets Fe and FeSn, at 1.7 and 2.6 times the measured."}, "notes": ["BoltzTraP2 interpolated the bands from 744 irreducible k-points. The sums over the Fermi surface are at 300 K, without spin–orbit coupling, averaged over magnetic domains. The plasma frequency is Drude's, unscreened. All electrons are taken to have one mean free path λ, which isn't calculated. Correlations that make electrons heavier are left out.", "These are the figures of the magnetic order that is given, and can change much with that order.", "The remaining notes are on the crystal's structure and ground state.", "Without a U, r²SCAN can turn an insulating oxide or halide with moments into a metal.", "r²SCAN can give a metal moments that are too large, or that the real one lacks, and can choose the wrong order."], "caution": "Some of these results are doubtful; see the notes after them.", "values": {"plasma_frequency_eV": 1.08, "rms_fermi_velocity_1e5_m_per_s": 1.96, "resistivity_times_mean_free_path_1e-16_ohm_m2": 99.1, "spin_polarisation_of_current_percent": -64}, "structure": {"cell": {"a": 9.143}, "sites": [["Cu", "24d", 0, 0.25, 0.25], ["In", "4a", 0, 0, 0], ["O", "32f", 0.1425, 0.1425, 0.1425]], "relaxed_in": "r²SCAN", "starting_structure": "a calculated one from the Materials Project"}, "ground_state": {"method": "r²SCAN", "program": "dft", "energy_above_hull_meV_per_atom": 15, "magnetic_order": "ferrimagnetic"}, "notes_on_the_results": {"notes": ["The mean plasma frequency is 0.46 eV for the majority spin and 0.98 eV for the minority spin, which add in squares. In these sums the two spins have 0.09 and 0.06 states per eV and atom, with root-mean-square velocities of 1.09 and 2.74 × 10⁵ m/s. With one relaxation time, the current's spin polarisation is 64%, in favour of the minority spin.", "In this method it has few carriers, whose number rests on a slight overlap of the bands, so these figures are only rough.", "The remaining notes are on the crystal's structure and ground state.", "In its magnetic order, a distortion strains the crystal by up to 0.2% and shifts atoms by up to 0.03 Å, which is averaged out in the structure that is given."]}, "run_times": {"this_property": ["r²SCAN single point with band energies, 6 runs (15 atoms, 8×8×8 k-mesh, spin-polarised): from 38 s (bands at 100 k-points) to 56 s (bands at 372 k-points) on 16 vCPUs (AMD EPYC), summing to 4.4 min.", "BoltzTraP2, band interpolation and Boltzmann transport, 3 runs (15 atoms): from 3 s (7 bands, 100 irreducible k-points) to 6 s (7 bands, 744 irreducible k-points) on 4 vCPUs (AMD EPYC), summing to 14 s.", "Together these used 72 vCPU-minutes."]}}